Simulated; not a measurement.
{"material": "amorphous As₂₇Ge₂₁Si₁₈Se₃₄", "nominal_atomic_percent": {"As": 27.0, "Ge": 21.0, "Se": 34.0, "Si": 18.0}, "how_its_cells_were_made": "A learned potential (a NEP) cooled 6 melts of about 99 atoms (starting temperature 1200 K) at 0.7 K/ps, under 0.3 GPa, and another, PET-MAD, annealed them. VASP, in r²SCAN+rVV10 without spin, then relaxed each glass's atoms and volume at 0 K. The melts were cooled under a load, which was chosen to bring six trial glasses near their measured densities. So fast a quench leaves more disorder than a real glass has, and the composition may really crystallise or unmix.", "cell": "Number 5 of 6. One cell's values scatter about the glass's.", "atoms_in_the_cell": {"As": 28, "Ge": 21, "Se": 34, "Si": 18}, "structure": {"method": "A learned potential's quench, last relaxed in r²SCAN+rVV10 by our DFT code.", "cubic_cell_side_angstrom": 13.828, "positions_angstrom": {"As": [[10.44, 1.28, 12.31], [3.4, 1.81, 4.0], [12.99, 7.51, 4.63], [7.84, 4.49, 6.35], [9.22, 4.47, 10.41], [1.29, 6.3, 4.24], [13.37, 9.48, 3.15], [5.39, 1.38, 5.55], [12.59, 13.13, 10.89], [13.51, 0.65, 4.96], [9.84, 11.31, 10.64], [10.2, 8.6, 1.74], [11.23, 7.57, 11.62], [4.84, 7.27, 6.01], [5.54, 2.02, 1.53], [0.66, 2.14, 8.85], [0.82, 12.0, 8.03], [8.19, 7.68, 9.45], [5.61, 9.65, 0.37], [6.22, 4.33, 0.96], [9.43, 10.4, 0.3], [8.17, 3.89, 3.98], [1.49, 2.31, 5.55], [4.36, 5.14, 4.81], [7.61, 3.65, 12.07], [1.11, 13.25, 11.67], [13.31, 11.02, 9.84], [4.1, 8.58, 3.98]], "Ge": [[4.62, 11.6, 12.45], [0.05, 3.1, 11.03], [7.21, 6.85, 5.65], [1.35, 6.55, 1.8], [10.66, 8.16, 9.27], [12.53, 8.61, 0.99], [12.7, 13.19, 7.01], [3.87, 8.0, 13.49], [11.18, 11.23, 6.43], [3.58, 9.42, 9.62], [7.89, 9.74, 10.71], [11.27, 3.15, 10.92], [6.16, 8.99, 2.73], [2.08, 2.02, 1.1], [0.6, 1.51, 12.88], [11.63, 2.39, 2.05], [12.21, 0.99, 0.11], [6.91, 1.82, 3.63], [13.39, 12.5, 3.08], [4.33, 5.32, 13.19], [7.69, 9.1, 13.08]], "Se": [[10.78, 2.17, 8.78], [8.5, 0.26, 2.68], [4.24, 7.0, 9.93], [8.85, 12.11, 6.73], [5.81, 10.9, 10.25], [11.61, 6.3, 8.03], [3.72, 13.65, 8.46], [12.99, 10.17, 13.05], [7.73, 10.64, 3.46], [5.0, 12.33, 3.01], [12.15, 4.19, 5.14], [0.64, 8.01, 9.98], [1.43, 5.48, 7.69], [7.85, 6.73, 13.32], [7.48, 6.95, 3.13], [11.03, 10.06, 3.53], [2.85, 9.76, 12.01], [13.19, 6.39, 0.51], [2.97, 4.91, 1.37], [0.06, 3.38, 2.03], [1.59, 13.27, 1.72], [11.71, 12.84, 1.35], [8.8, 8.5, 6.27], [7.33, 13.5, 12.78], [7.1, 1.03, 9.19], [0.11, 8.84, 6.45], [10.22, 4.15, 1.15], [2.32, 11.87, 5.15], [1.82, 4.75, 11.47], [5.6, 10.85, 6.61], [2.24, 8.71, 1.34], [4.51, 1.79, 11.52], [9.85, 1.26, 5.57], [4.48, 3.69, 8.35]], "Si": [[12.55, 0.79, 8.9], [0.41, 4.05, 4.24], [1.62, 0.03, 9.41], [6.2, 4.99, 3.19], [4.34, 10.87, 4.69], [7.72, 10.46, 5.76], [5.56, 3.68, 6.3], [11.2, 10.51, 8.79], [13.72, 7.17, 7.99], [2.11, 6.24, 9.76], [9.1, 6.62, 11.39], [11.57, 2.04, 4.52], [10.83, 9.84, 12.3], [9.09, 2.68, 13.64], [4.88, 1.61, 9.26], [3.01, 13.33, 3.52], [7.61, 1.13, 0.77], [6.8, 1.47, 11.41]]}}, "density": {"method": "The volume that VASP's r²SCAN+rVV10 gave after the learned potential's quench.", "known_error": "It was about 4% under the measured density in 32 chalcogenide glasses and films.", "g_per_cm3": 4.28}, "thermal_conductivity": {"method": "Calculated by the harmonic theory of Allen and Feldman, in r²SCAN+rVV10 without spin, by our plane-wave PAW DFT code. That relaxed the cell's atoms again at its volume, to 0.003 eV/Å, and found its force constants by perturbation theory, at 300 eV and Γ. They were interpolated to 4×4×4 wavevectors. The long-ranged forces of the Born charges are left out in this cell, where the filled and empty levels at that k-point, which may be a defect's, lie within 0.5 eV, and the levels there are smeared by 0.05 eV. A mode's diffusivity sums its couplings to the others by the heat flux, and we gave that sum's delta function a Gaussian's standard deviation of 0.51 meV, which is four spacings of the lower half of the modes. The modes have Bose–Einstein statistics, and the structure is frozen at every temperature. Anharmonicity, the long free paths of sound waves, any electrons' heat and a film's interfaces are left out.", "known_error": "It usually reads low, and it failed its check on changes. For about 35 chalcogenide glasses and films at room temperature, it gave a median of about 0.75 of the measured value, and 0.6 to 1.15 for eight in ten. Most bulk selenides read about 0.7, as did Ge₂Sb₂Te₅, the best-measured film, while one laboratory's films and two Te-rich glasses mostly read high. It followed the changes among bulk Ge–Ga–Se glasses, but among like tellurides it did worse than assuming none. Other temperatures are unchecked, and many such glasses soften or crystallise below 600 K.", "at_300_k_w_per_m_k": 0.177, "along_x_y_and_z_at_300_k_w_per_m_k": [0.18, 0.171, 0.18], "by_temperature_w_per_m_k": {"100 K": 0.156, "150 K": 0.168, "200 K": 0.173, "250 K": 0.176, "300 K": 0.177, "400 K": 0.179, "500 K": 0.179, "600 K": 0.18}}, "run_times": ["r²SCAN+rVV10 relaxation, perturbation theory and Allen–Feldman sums in our DFT code (101 atoms): 838 s on 16 vCPUs (AMD EPYC)."]}